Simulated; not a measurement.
{"formula": "Y2ScCu3Ga4", "space_group": "P-4m2", "property": "orbital make-up of the electronic states", "method": {"name": "r²SCAN, with Löwdin's projections of the states", "program": "our DFT code", "known_error": "In our tests on 61 crystals, our DFT code and VASP agreed within 0.05 eV on a centre and 1 point on a share nine times in ten, but another choice of orbitals often changes a share by 10 to 60% of itself, and typically moves a centre by 0.1 eV, or by 0.3 for an early metal's d and 0.7 for a metal's p."}, "notes": ["Our DFT code projects the states on free atoms' orbitals, made orthogonal by Löwdin's method, and our own script averages over energy, so counts and shares are approximate.", "A shell's centre is the mean energy of the middle 80% of its filled states, over all its element's atoms, and its marks are the means around their 10% and 90% points. Its count includes its share of the bonds, so a formally empty shell has one too.", "Energies are from the Fermi level, and states are counted down to −12 eV, or −17 for Y 4d, Sc 3d, Ga 4s and Ga 4p. A shell may have gaps between its marks, so its centre is a mean and needn't be a level. Weight in a distant band can pull a mark far out, and the centre too.", "Densities of states are of both spins, and are converged to about 5%, except beside narrow peaks and in dips. Those at the Fermi level are averaged over about 0.1 eV, so beside a steep edge they take in its tail.", "The rest of the states lies in shells that aren't named, such as most elements' outer s, or in no orbital, as between the atoms. Most metals' empty p shells aren't projected on, so their neighbours' counts and shares take in part of that weight.", "The d shells of Y and Sc are wide enough to take in part of the neighbours' states, so their weight in the filled states and at the Fermi level can be too high."], "structure": {"cell": {"a": 4.028, "c": 11.187}, "sites": [["Y", "2g", 0, 0.5, 0.2718], ["Sc", "1a", 0, 0, 0], ["Cu", "1b", 0.5, 0.5, 0], ["Cu", "2g", 0, 0.5, 0.6276], ["Ga", "1c", 0.5, 0.5, 0.5], ["Ga", "1d", 0, 0, 0.5], ["Ga", "2g", 0, 0.5, 0.8398]], "relaxed_in": "r²SCAN", "starting_structure": "a calculated one from the Alexandria database"}, "values": {"filled_shells": {"Y 4d": {"electrons_per_atom": 2.1, "centre_eV": -2.19, "lower_mark_eV": -6.5, "upper_mark_eV": -0.3}, "Sc 3d": {"electrons_per_atom": 1.8, "centre_eV": -1.61, "lower_mark_eV": -5.0, "upper_mark_eV": -0.2}, "Cu 3d": {"electrons_per_atom": 9.7, "centre_eV": -3.39, "lower_mark_eV": -4.1, "upper_mark_eV": -2.6}, "Ga 4s": {"electrons_per_atom": 1.2, "centre_eV": -6.47, "lower_mark_eV": -9.0, "upper_mark_eV": -2.2}, "Ga 4p": {"electrons_per_atom": 2.6, "centre_eV": -2.49, "lower_mark_eV": -6.3, "upper_mark_eV": -0.5}}, "states_at_the_fermi_level_per_eV_per_atom": 0.49, "mean_states_per_eV_per_atom_in_ranges_from_the_fermi_level": {"−1.5 to 0 eV": 0.59, "−0.3 to 0 eV": 0.54, "0 to 0.3 eV": 0.45, "0 to 1.5 eV": 0.48}, "shares_at_the_fermi_level_percent": {"Ga 4p": 37, "Y 4d": 26, "Sc 3d": 20, "Cu 3d": 8, "Ga 4s": 2, "the rest": 7}, "states_at_the_fermi_level_per_eV_per_atom_of_its_element": {"Y 4d": 0.64, "Sc 3d": 0.99, "Cu 3d": 0.13, "Ga 4s": 0.025, "Ga 4p": 0.45}}, "ground_state": {"method": "r²SCAN", "program": "our DFT code", "energy_above_hull_meV_per_atom": 94, "magnetic_order": "none"}, "repeats": [{"of": "the analysis of the shells", "report": ["Our own script projected VASP's r²SCAN states of our DFT code's structure on free atoms' orbitals, made orthogonal by Löwdin's method, so counts and shares are approximate.", "Filled states per atom, of the shells that this analysis covers, with their centre, and in brackets their mean energies around the 10% and the 90% mark: Y 4d, 2.1 electrons at −2.20 eV (−6.47 to −0.29); Sc 3d, 1.8 electrons at −1.60 eV (−4.94 to −0.18); Cu 3d, 9.7 electrons at −3.41 eV (−4.07 to −2.60); Ga 4s, 1.2 electrons at −6.43 eV (−8.95 to −2.15); Ga 4p, 2.5 electrons at −2.47 eV (−6.25 to −0.44).", "Energies are from the Fermi level, and states are counted down to −12 eV, or −17 for Y 4d, Sc 3d, Ga 4s and Ga 4p. A shell may have gaps between its marks, and a little weight in a distant band can pull either one far out. The d shells of Y and Sc are wide enough to take in part of their neighbours' states, so their counts can be too high."]}, {"of": "the analysis of the Fermi level", "report": ["Our own script projected VASP's r²SCAN states of our DFT code's structure on free atoms' orbitals, made orthogonal by Löwdin's method, so counts and shares are approximate.", "States at the Fermi level, per eV and per atom of each element: Y 4d 0.669, Sc 3d 1.027, Cu 3d 0.130, Ga 4s 0.027 and Ga 4p 0.462. So the states there are 27% Y 4d, 20% Sc 3d, 8% Cu 3d, 2% Ga 4s, 37% Ga 4p and 6% in other orbitals. The d shells of Y and Sc are wide enough to take in part of their neighbours' states, so their shares can be too high.", "All the states, of both spins, per eV and atom: 0.504 at the Fermi level. Below it they average 0.542 over 0.3 eV and 0.592 over 1.5 eV, and above it 0.447 and 0.483.", "Within 1.5 eV of the Fermi level, and averaged over about 0.1 eV, that density is highest (0.63) at −0.75 eV. It is lowest (0.37) at the upper end of that range."]}], "notes_on_the_results": {"notes": ["Within 1.5 eV of the Fermi level the density of states, per eV and atom and averaged over about 0.1 eV, is highest (0.64) at −0.75 eV. Within 1.5 eV of the Fermi level it is lowest (0.37) at the upper end of that range."]}, "run_times": {"this_property": ["Our DFT code, r²SCAN single point with density of states (10 atoms, 324 k-points, 1,536-point k-mesh for the density of states): 33 s on 16 vCPUs (AMD EPYC)."]}}